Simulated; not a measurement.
{"formula": "Ga2O(PO4)", "space_group": "P-1", "property": "band gap under pressure", "method": {"name": "r²SCAN, from cells of slightly less and more volume with the shape and atoms relaxed, at 0 K", "program": "dft", "known_error": "In our tests of r²SCAN on nine mostly stiff crystals without moments, the gap's dE/d ln V was on average 1.0 eV from the measured one and its dE/dP 7 meV per GPa, though a soft crystal's error per GPa can be many times that."}, "notes": ["The remaining notes are on the crystal's structure and ground state.", "The gap in r²SCAN is typically 20 to 30% too narrow, by our tests."], "values": {"gap_slope_with_pressure_meV_per_GPa": 44.8, "gap_slope_with_log_volume_eV": -4.0, "least_direct_gap_slope_with_log_volume_eV": -4.27, "hydrostatic_bulk_modulus_GPa": 89.4}, "structure": {"cell": {"a": 4.699, "b": 6.376, "c": 6.627, "alpha": 110.16, "beta": 105.3, "gamma": 101.5}, "sites": [["Ga", "2i", 0.0584, 0.3175, 0.4823], ["Ga", "2i", 0.3523, 0.8696, 0.2526], ["P", "2i", 0.3384, 0.317, 0.1115], ["O", "2i", 0.0765, 0.3031, 0.9129], ["O", "2i", 0.217, 0.1749, 0.2402], ["O", "2i", 0.2519, 0.9234, 0.5308], ["O", "2i", 0.4173, 0.7772, 0.9646], ["O", "2i", 0.4968, 0.582, 0.2894]], "relaxed_in": "r²SCAN", "starting_structure": "a guess, made by putting other elements into another crystal's structure, and relaxing or resizing it with learned potentials"}, "ground_state": {"method": "r²SCAN", "program": "dft", "energy_above_hull_meV_per_atom": 62, "band_gap_eV": 4.31, "magnetic_order": "none"}, "notes_on_the_results": {"notes": ["With 0.5% less and more volume (steps of 0.005 in ln V), and the shape and atoms relaxed, the pressure changes by +0.462 and −0.431 GPa, which is a bulk modulus of 89.4 GPa. Each 1% of volume changes a by 0.15%, b by 0.65% and c by 0.49%, and the angles too.", "The r²SCAN gap changes by +20.3 meV when squeezed and by −19.7 meV when stretched, so dE/d ln V is −4.00 eV and dE/dP is 44.8 meV per GPa.", "The least direct gap changes by +21.4 meV when squeezed and by −21.3 meV when stretched, so its dE/d ln V is −4.27 eV and its dE/dP is 47.8 meV per GPa.", "The usual steps of 2%, with a looser tolerance on the forces, were set aside, since their pressures changed unevenly. That may be the crystal's own response, in which case these results hold only for small changes of volume, or it may be numerical, as where a run ends in a higher electronic state.", "The three cells that give the values were all relaxed in the DFT code. The run times, inputs and messages also cover those of the larger steps."]}, "run_times": {"this_property": ["r²SCAN relaxation in a fixed cell, 11 runs (16 atoms, 240 k-points): from 19 s to 37 s (both of those: 6 steps) on 16 vCPUs (AMD EPYC), summing to 5.3 min.", "r²SCAN single point with band energies, 3 runs (16 atoms, 60 k-points): from 7 s (bands at 97 k-points) to 8 s (bands at 96 k-points) on 16 vCPUs (AMD EPYC), summing to 23 s.", "r²SCAN relaxation in a fixed cell, 5 runs (16 atoms, 240 k-points): from 46 s (2 steps) to 2.6 min (6 steps) on 4 vCPUs (Intel Xeon), summing to 8.3 min.", "r²SCAN single point with band energies, 3 runs (16 atoms, 60 k-points, bands at 97 k-points): 53 s to 1.9 min each on 4 vCPUs (Intel Xeon), summing to 4.0 min.", "Together these used 2.3 vCPU-hours."]}}